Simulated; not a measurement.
{"formula": "BaMg3Au2", "space_group": "P6/mmm", "property": "Bader charges", "method": {"name": "r²SCAN, with Bader's analysis of the density", "program": "our DFT code", "known_error": "In our tests on over 100 crystals, our DFT code's and VASP's mean charges of an element differed by 0.01 e in the median, and by about 0.3 e at most, in perchlorates, where our DFT code's match a calculation with all the electrons."}, "notes": ["A Bader charge is not an oxidation state: in a salt it's usually smaller, and in an alloy it also counts how the atoms share the space.", "Our own script averages the atoms' charges, and gives any maximum of the density on a bond between two like atoms of a non-metal or metalloid to those atoms.", "Electrons between the atoms, as in an electride, count as an atom's unless the density has a maximum there.", "The values leave out spin–orbit coupling."], "values": {"mean_charges_e": {"Ba": 1.2, "Mg": 1.25, "Au": -2.48}, "mean_basin_volumes_Å3": {"Ba": 28.2, "Mg": 10.7, "Au": 43.1}}, "structure": {"cell": {"a": 10.658, "c": 4.464}, "sites": [["Ba", "1a", 0, 0, 0], ["Ba", "2d", "1/3", "2/3", 0.5], ["Mg", "3f", 0.5, 0, 0], ["Mg", "6k", 0.2985, 0, 0.5], ["Au", "6l", 0.1898, 0.3796, 0]], "relaxed_in": "r²SCAN", "starting_structure": "a calculated one from the Alexandria database"}, "ground_state": {"method": "r²SCAN", "program": "our DFT code", "energy_above_hull_meV_per_atom": 19, "magnetic_order": "none"}, "run_times": {"this_property": ["Our DFT code, r²SCAN single point with Bader charges (18 atoms, 275 k-points): 16 s on 16 vCPUs (AMD EPYC)."]}}